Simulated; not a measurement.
{"series": "Core levels after adsorption of the methylsilanes on Ru(0001), with a quarter layer of O in hcp hollows (2×2)", "what_changes": "the number of methyl groups", "about": "These values are gathered from the members' own records, and the series may have further members that aren't given here. A pair of members is compared in the methods that have both. The methods disagree on it if two put it in opposite orders, each by more than any stated margin, and it's otherwise too close to tell if one is within that margin. Signs are counted likewise. A percentage is null where the mean size is within the margin. Agreement between methods doesn't show that they're right.", "quantities": [{"quantity": "Si 2p3/2 binding energy from the Fermi level, in eV", "methods_and_checks": ["Plane-wave PAW DFT in VASP 6.6.1, as the difference of total energies with and without a core hole, corrected on a surface for the hole's periodic images. Each functional takes the same structure, which r²SCAN+rVV10 in our DFT code relaxed, mostly from a learned potential's proposal. Each element's binding energies are tied to one measured line, so the functionals' agreement on their size shows little, and it's their changes between members that test them. The runs have a frozen core, and on our test molecules r²SCAN's 2p shifts of Al, Si, P and S were on average 6 to 7% larger than all-electron PySCF's, by up to 0.6 eV, and some metals' were off by as large a share or more. A small shift whose initial- and final-state parts nearly cancel can be off by a larger one. A member with unlike atoms of an element gives the sort that its note names. Unless the quantity names an element, that atom can be of another element from one member to the next, as the one that binds comes first. Outside metals each face has its own zero, its vacuum level, so a change of binding energy between faces includes that of their potentials, and spectra wouldn't show it as it stands. Members can differ in their site and coverage, and their own records have the known errors."], "members": [{"member": "SiHMe3", "note": "2p3/2 of Si in SiHMe3, bonded to H and 3 C; its sort is unchecked against measurements", "r²SCAN": 100.35, "RPBE": 100.34, "PBEsol": 100.28}, {"member": "SiMe4", "note": "2p3/2 of Si in SiMe4, bonded to 4 C; its own record has a doubt; its sort is unchecked against measurements. With a hole in every cell the work function is under 2 eV, so the species probably draws too many electrons.", "r²SCAN": 99.98, "RPBE": 100.05, "PBEsol": 99.94}], "agreement": {"margin": 0.1, "all methods": {"on_each_member's_sign": {"agree": 2, "disagree": 0}, "on_each_pair's_order": {"agree": 1, "disagree": 0}}, "RPBE against r²SCAN": {"on_each_member's_sign": {"agree": 2, "disagree": 0}, "on_each_pair's_order": {"agree": 1, "disagree": 0}, "mean_difference": 0.03, "mean_absolute_difference_as_percent_of_the_mean_size": 0.0, "mean_absolute_difference_in_changes_between_members_as_percent_of_their_mean_size": 21.6}, "PBEsol against r²SCAN": {"on_each_member's_sign": {"agree": 2, "disagree": 0}, "on_each_pair's_order": {"agree": 1, "disagree": 0}, "mean_difference": -0.055, "mean_absolute_difference_as_percent_of_the_mean_size": 0.1, "mean_absolute_difference_in_changes_between_members_as_percent_of_their_mean_size": 8.1}}}, {"quantity": "shift of the named atom's line from the free molecule's, in eV", "methods_and_checks": ["Plane-wave PAW DFT in VASP 6.6.1, as the difference of total energies with and without a core hole, corrected on a surface for the hole's periodic images. Each functional takes the same structure, which r²SCAN+rVV10 in our DFT code relaxed, mostly from a learned potential's proposal. Each element's binding energies are tied to one measured line, so the functionals' agreement on their size shows little, and it's their changes between members that test them. The runs have a frozen core, and on our test molecules r²SCAN's 2p shifts of Al, Si, P and S were on average 6 to 7% larger than all-electron PySCF's, by up to 0.6 eV, and some metals' were off by as large a share or more. A small shift whose initial- and final-state parts nearly cancel can be off by a larger one. A member with unlike atoms of an element gives the sort that its note names. Unless the quantity names an element, that atom can be of another element from one member to the next, as the one that binds comes first. Outside metals each face has its own zero, its vacuum level, so a change of binding energy between faces includes that of their potentials, and spectra wouldn't show it as it stands. Members can differ in their site and coverage, and their own records have the known errors."], "members": [{"member": "SiHMe3", "note": "2p3/2 of Si in SiHMe3, bonded to H and 3 C; counted from free SiHMe3's Si bonded to H and 3 C; its sort is unchecked against measurements", "r²SCAN": -0.41, "RPBE": -0.56, "PBEsol": -0.41}, {"member": "SiMe4", "note": "2p3/2 of Si in SiMe4, bonded to 4 C; counted from free SiMe4's Si bonded to 4 C; its own record has a doubt; its sort is unchecked against measurements. With a hole in every cell the work function is under 2 eV, so the species probably draws too many electrons.", "r²SCAN": -0.51, "RPBE": -0.57, "PBEsol": -0.49}], "agreement": {"margin": 0.1, "all methods": {"on_each_member's_sign": {"agree": 2, "disagree": 0}, "on_each_pair's_order": {"agree": 0, "disagree": 0, "too_close_to_tell": 1}}, "RPBE against r²SCAN": {"on_each_member's_sign": {"agree": 2, "disagree": 0}, "on_each_pair's_order": {"agree": 0, "disagree": 0, "too_close_to_tell": 1}, "mean_difference": -0.105, "mean_absolute_difference_as_percent_of_the_mean_size": 22.8, "mean_absolute_difference_in_changes_between_members_as_percent_of_their_mean_size": 90.0}, "PBEsol against r²SCAN": {"on_each_member's_sign": {"agree": 2, "disagree": 0}, "on_each_pair's_order": {"agree": 0, "disagree": 0, "too_close_to_tell": 1}, "mean_difference": 0.01, "mean_absolute_difference_as_percent_of_the_mean_size": 2.2, "mean_absolute_difference_in_changes_between_members_as_percent_of_their_mean_size": 20.0}}}, {"quantity": "C 1s binding energy from the Fermi level, in eV", "methods_and_checks": ["Plane-wave PAW DFT in VASP 6.6.1, as the difference of total energies with and without a core hole, corrected on a surface for the hole's periodic images. Each functional takes the same structure, which r²SCAN+rVV10 in our DFT code relaxed, mostly from a learned potential's proposal. Each element's binding energies are tied to one measured line, so the functionals' agreement on their size shows little, and it's their changes between members that test them. The runs have a frozen core, and on our test molecules r²SCAN's 2p shifts of Al, Si, P and S were on average 6 to 7% larger than all-electron PySCF's, by up to 0.6 eV, and some metals' were off by as large a share or more. A small shift whose initial- and final-state parts nearly cancel can be off by a larger one. A member with unlike atoms of an element gives the sort that its note names. Unless the quantity names an element, that atom can be of another element from one member to the next, as the one that binds comes first. Outside metals each face has its own zero, its vacuum level, so a change of binding energy between faces includes that of their potentials, and spectra wouldn't show it as it stands. Members can differ in their site and coverage, and their own records have the known errors."], "members": [{"member": "SiHMe3", "note": "1s of C in SiHMe3, bonded to 3 H and Si; its sort is unchecked against measurements", "r²SCAN": 284.13, "RPBE": 284.22, "PBEsol": 284.09}, {"member": "SiMe4", "note": "1s of C in SiMe4, bonded to 3 H and Si; the mean of 3 at 283.82 and 1 at 283.46 in r²SCAN; its own record has a doubt; its sort is unchecked against measurements. With a hole in every cell the work function is under 2 eV, so the species probably draws too many electrons.", "r²SCAN": 283.73, "RPBE": 283.84, "PBEsol": 283.71}], "agreement": {"margin": 0.1, "all methods": {"on_each_member's_sign": {"agree": 2, "disagree": 0}, "on_each_pair's_order": {"agree": 1, "disagree": 0}}, "RPBE against r²SCAN": {"on_each_member's_sign": {"agree": 2, "disagree": 0}, "on_each_pair's_order": {"agree": 1, "disagree": 0}, "mean_difference": 0.1, "mean_absolute_difference_as_percent_of_the_mean_size": 0.0, "mean_absolute_difference_in_changes_between_members_as_percent_of_their_mean_size": 5.0}, "PBEsol against r²SCAN": {"on_each_member's_sign": {"agree": 2, "disagree": 0}, "on_each_pair's_order": {"agree": 1, "disagree": 0}, "mean_difference": -0.03, "mean_absolute_difference_as_percent_of_the_mean_size": 0.0, "mean_absolute_difference_in_changes_between_members_as_percent_of_their_mean_size": 5.0}}}, {"quantity": "shift from the substrate's own line, of a surface atom that the species has changed, in eV", "methods_and_checks": ["Plane-wave PAW DFT in VASP 6.6.1, as the difference of total energies with and without a core hole, corrected on a surface for the hole's periodic images. Each functional takes the same structure, which r²SCAN+rVV10 in our DFT code relaxed, mostly from a learned potential's proposal. Each element's binding energies are tied to one measured line, so the functionals' agreement on their size shows little, and it's their changes between members that test them. The runs have a frozen core, and on our test molecules r²SCAN's 2p shifts of Al, Si, P and S were on average 6 to 7% larger than all-electron PySCF's, by up to 0.6 eV, and some metals' were off by as large a share or more. A small shift whose initial- and final-state parts nearly cancel can be off by a larger one. A member with unlike atoms of an element gives the sort that its note names. Unless the quantity names an element, that atom can be of another element from one member to the next, as the one that binds comes first. Outside metals each face has its own zero, its vacuum level, so a change of binding energy between faces includes that of their potentials, and spectra wouldn't show it as it stands. Members can differ in their site and coverage, and their own records have the known errors."], "members": [{"member": "SiHMe3", "note": "3d5/2 of surface Ru bonded to H and 9 Ru; its sort is unchecked against measurements", "r²SCAN": -0.37, "RPBE": -0.35, "PBEsol": -0.33}, {"member": "SiMe4", "note": "3d5/2 of surface Ru bonded to H and 9 Ru; its sort is unchecked against measurements", "r²SCAN": -0.42, "RPBE": -0.39, "PBEsol": -0.35}], "agreement": {"margin": 0.1, "all methods": {"on_each_member's_sign": {"agree": 2, "disagree": 0}, "on_each_pair's_order": {"agree": 0, "disagree": 0, "too_close_to_tell": 1}}, "RPBE against r²SCAN": {"on_each_member's_sign": {"agree": 2, "disagree": 0}, "on_each_pair's_order": {"agree": 0, "disagree": 0, "too_close_to_tell": 1}, "mean_difference": 0.025, "mean_absolute_difference_as_percent_of_the_mean_size": 6.3, "mean_absolute_difference_in_changes_between_members_as_percent_of_their_mean_size": null}, "PBEsol against r²SCAN": {"on_each_member's_sign": {"agree": 2, "disagree": 0}, "on_each_pair's_order": {"agree": 0, "disagree": 0, "too_close_to_tell": 1}, "mean_difference": 0.055, "mean_absolute_difference_as_percent_of_the_mean_size": 13.9, "mean_absolute_difference_in_changes_between_members_as_percent_of_their_mean_size": null}}}]}